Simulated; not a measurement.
{"formula": "CaTa4O11", "space_group": "P6_322", "property": "relaxed structure and ground state", "method": {"name": "PBE+D3", "program": "dft", "in_general": "The crystal is relaxed with density functional theory in a plane-wave PAW code, using PBE+D3, with spin. That is PBE, a GGA functional, with the D3(BJ) correction for dispersion forces. DFT starts from a learned potential's guess (PET-MAD or PET-OMat) where that lies near the starting structure, and from the starting structure too where the guess goes far. A few collinear magnetic orders are tried wherever a moment survives, and the relaxation keeps the starting symmetry unless such an order lowers it. All this is at 0 K, for perfectly ordered crystals, without zero-point energy, spin–orbit coupling or a Hubbard U."}, "values": {"volume_Å3_per_atom": 12.98, "density_g_per_cm3": 7.51, "formation_energy_eV_per_atom": -2.96, "band_gap_eV": 3.65, "least_direct_gap_eV": 3.71, "magnetic_order": "none"}, "structure": {"cell": {"a": 6.241, "c": 12.319}, "sites": [["Ca", "2c", "1/3", "2/3", 0.25], ["Ta", "2d", "1/3", "2/3", 0.75], ["Ta", "6g", 0.6415, 0, 0], ["O", "4f", "1/3", "2/3", 0.0348], ["O", "6g", 0.2457, 0, 0], ["O", "12i", 0.0541, 0.4316, 0.6562]], "relaxed_in": "PBE+D3", "starting_structure": "a measured one from the Crystallography Open Database", "before_relaxation": {"space_group": "P6_322", "cell": {"a": 6.217, "c": 12.271}, "sites": [["Ca", "2c", "1/3", "2/3", 0.25], ["Ta", "2d", "1/3", "2/3", 0.75], ["Ta", "6g", 0.6411, 0, 0], ["O", "4f", "1/3", "2/3", 0.038], ["O", "6g", 0.25, 0, 0], ["O", "12i", 0.059, 0.43, 0.656]]}}, "measured": ["Measured at an unlisted temperature: a = 6.217 Å and c = 12.271 Å (Isobe et al., Acta Crystallographica B 31, 908, 1975; COD 2106525). The relaxed volume is 1.2% larger. In the measured cell, the relaxed fractional coordinates put every atom within 0.04 Å of its measured place."], "notes_on_the_results": {"notes": ["Relaxed CaTa₄O₁₁: space group P6_322, 32 atoms in the primitive cell, 12.98 Å³ per atom, 7.51 g/cm³", "Neighbours: Ca has 8 O (6 at 2.46 and 2 at 2.65 Å). Ta1 has 6 O at 1.99 Å [TaO₆ octahedron, angles 81 to 101°]. Ta2 has 7 O (6 at 1.97 to 2.05 and 1 at 2.47 Å) [TaO₇ pentagonal bipyramid]. O1 has 3 Ta at 2.05 Å and 1 Ca at 2.65 Å. O2 has 3 Ta (2 at 1.98 and 1 at 2.47 Å, the nearest two 156° apart). O3 has 2 Ta at 1.97 and 1.99 Å (136° apart) and 1 Ca at 2.46 Å. The shortest Ta–Ta distance is 3.48 Å and Ca–Ta 3.60 Å.", "Formation energy: −2.960 eV per atom, from fcc Ca (space group Fm-3m), bcc Ta (space group Im-3m) and O₂ molecules.", "Magnetism: no moments survive from a start with parallel spins.", "Band gap (PBE+D3): 3.65 eV, indirect, from A to a point near k = (0.32, 0.32, 0.2). The least direct gap is 3.71 eV, at a point near k = (0, 0, 0.28). Here k is in the reciprocal axes of the conventional cell."]}, "run_times": {"this_calculation": ["The learned potential PET-MAD, first guess at the structure, which DFT may not use (32 atoms): 18 s on 4 vCPUs (AMD EPYC).", "PBE+D3 single point, 2 runs (32 atoms): 30 s (32 k-points, spin-polarised) and 39 s (108 k-points) on 4 vCPUs (AMD EPYC).", "PBE+D3 relaxation (32 atoms, 32 k-points, 5 steps): 30 s on 4 vCPUs (AMD EPYC).", "PBE+D3 single point with band energies (32 atoms, 32 k-points, bands at 41 k-points): 14 s on 16 vCPUs (AMD EPYC).", "PBE+D3 single point with band energies, 2 runs (32 atoms, 32 k-points): 25 s (bands at 18 k-points) and 39 s (bands at 21 k-points) on 4 vCPUs (AMD EPYC).", "s-dftd3, D3 dispersion energies at several volumes (32 atoms): 1 s on 4 vCPUs (Intel Xeon).", "Together these used 16 vCPU-minutes."]}}